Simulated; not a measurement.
{"formula": "BaGa2Si2O8", "space_group": "C2/c", "property": "dielectric response", "method": {"name": "r²SCAN perturbation theory, at 0 K", "program": "dft", "known_error": "In our tests against measurements, in r²SCAN, electronic permittivities of main-group and closed-shell compounds were typically 4% too high (65 crystals), and static ones under 20 were 4% off (85, mostly measured at room temperature)."}, "notes": ["The indices and the reflectance, at normal incidence, hold well below the gap and above the vibrations, and the polarisability is by Clausius and Mossotti's relation. A single permittivity is a mean over directions, and the single index and the reflectance follow from the mean electronic permittivity. The principal indices are listed lowest first, and the birefringence is their spread.", "Tensors have x along a and y in the plane of a and b, and a Born tensor is that of the atom at its site's listed position, with a row for each direction of the field. An element's sites are numbered in the structure's order.", "The listed frequencies are harmonic, at Γ and transverse, with each degenerate set given once. Stability away from Γ wasn't calculated.", "The remaining notes are on the crystal's structure and ground state.", "A real form can lie above another if it is made at high pressure or temperature. DFT can also misrank two forms, as r²SCAN puts rutile above anatase, and hcp Co above bcc.", "The gap in r²SCAN is typically 20 to 30% too narrow, by our tests."], "structure": {"cell": {"a": 13.497, "b": 13.243, "c": 8.75, "beta": 100.86}, "sites": [["Ba", "8f", 0.1861, 0.2499, 0.2157], ["Ga", "8f", 0.0762, 0.1239, 0.534], ["Ga", "8f", 0.1301, 0.434, 0.886], ["Si", "8f", 0.0766, 0.3621, 0.5204], ["Si", "8f", 0.1444, 0.0706, 0.9046], ["O", "8f", 0.0447, 0.3676, 0.9917], ["O", "8f", 0.0604, 0.1172, 0.9967], ["O", "8f", 0.1072, 0.2496, 0.4689], ["O", "8f", 0.1159, 0.4308, 0.3894], ["O", "8f", 0.1353, 0.051, 0.3984], ["O", "8f", 0.1376, 0.3838, 0.6951], ["O", "8f", 0.1425, 0.1187, 0.7341], ["O", "8f", 0.2499, 0.1159, 0.0043]], "relaxed_in": "r²SCAN", "starting_structure": "a measured one from the Crystallography Open Database"}, "values": {"static_permittivity": 7.93, "electronic_permittivity": 2.7, "ionic_permittivity": 5.23, "refractive_index": 1.64, "principal_refractive_indices": [1.636, 1.644, 1.651], "birefringence": 0.016, "reflectance_below_the_gap": 0.059, "electronic_polarisability_Å3_per_formula_unit": 16.6, "static_permittivity_tensor": [[8.76, 0, 1.52], [0, 7.77, 0], [1.52, 0, 7.26]], "electronic_permittivity_tensor": [[2.7, 0, -0.03], [0, 2.7, 0], [-0.03, 0, 2.7]], "born_charges_e": [{"site": "Ba", "mean": 2.68, "tensor": [[2.61, 0.01, -0.15], [-0.06, 2.64, 0.05], [-0.16, 0.06, 2.79]]}, {"site": "Ga1", "mean": 2.78, "tensor": [[2.75, 0.02, -0.01], [-0.01, 2.88, 0.07], [-0.01, 0.06, 2.7]]}, {"site": "Ga2", "mean": 2.76, "tensor": [[2.82, -0.14, 0.02], [-0.13, 2.7, 0.07], [-0.01, 0.22, 2.77]]}, {"site": "Si1", "mean": 3.13, "tensor": [[3.14, 0.01, -0.08], [-0.05, 3.11, -0.16], [0.01, 0.02, 3.14]]}, {"site": "Si2", "mean": 3.09, "tensor": [[3.14, 0.28, -0.07], [0.12, 3.05, 0], [-0.04, -0.36, 3.09]]}, {"site": "O1", "mean": -1.78, "tensor": [[-2.59, -0.2, 0.08], [-0.26, -1.4, 0.23], [0.06, 0.22, -1.36]]}, {"site": "O2", "mean": -1.79, "tensor": [[-2.51, 0.24, 0.21], [0.26, -1.48, -0.25], [0.09, -0.21, -1.37]]}, {"site": "O3", "mean": -1.9, "tensor": [[-1.46, 0.08, 0.35], [0.13, -2.6, -0.05], [0.34, -0.06, -1.64]]}, {"site": "O4", "mean": -1.75, "tensor": [[-1.38, -0.27, 0.35], [-0.3, -2.29, 0.45], [0.33, 0.33, -1.59]]}, {"site": "O5", "mean": -1.7, "tensor": [[-1.34, 0.29, 0.25], [0.27, -2.4, -0.2], [0.27, -0.31, -1.36]]}, {"site": "O6", "mean": -1.8, "tensor": [[-1.42, 0.14, -0.23], [0.14, -1.31, -0.32], [-0.26, -0.35, -2.67]]}, {"site": "O7", "mean": -1.82, "tensor": [[-1.4, -0.24, -0.16], [-0.21, -1.39, 0.36], [-0.09, 0.42, -2.67]]}, {"site": "O8", "mean": -1.9, "tensor": [[-2.36, -0.11, -0.58], [-0.03, -1.51, -0.06], [-0.53, -0.07, -1.83]]}], "infrared_active_frequencies_cm-1": [50, 62, 64, 72, 78, 90, 96, 99, 104, 111, 119, 135, 140, 141, 155, 157, 167, 173, 184, 189, 196, 202, 204, 219, 221, 238, 245, 270, 278, 294, 304, 309, 312, 317, 326, 332, 347, 358, 360, 420, 430, 438, 447, 466, 467, 474, 480, 515, 520, 530, 536, 580, 592, 595, 609, 625, 641, 653, 664, 912, 917, 925, 933, 952, 954, 965, 965, 975, 977, 986, 1002, 1045, 1055, 1058, 1069], "permittivity_that_each_adds": [0.19, 1.11, 0.06, 0.05, 0.07, 0.0, 0.1, 0.57, 0.0, 0.14, 0.29, 0.09, 0.02, 0.01, 0.0, 0.0, 0.06, 0.01, 0.07, 0.0, 0.26, 0.09, 0.02, 0.29, 0.03, 0.19, 0.02, 0.03, 0.03, 0.07, 0.06, 0.01, 0.03, 0.06, 0.04, 0.02, 0.0, 0.05, 0.02, 0.1, 0.01, 0.09, 0.01, 0.07, 0.04, 0.01, 0.02, 0.02, 0.0, 0.01, 0.02, 0.04, 0.03, 0.01, 0.0, 0.03, 0.01, 0.02, 0.0, 0.12, 0.11, 0.04, 0.06, 0.03, 0.0, 0.02, 0.0, 0.05, 0.0, 0.0, 0.01, 0.05, 0.0, 0.01, 0.01], "other_optical_frequencies_cm-1": [46, 60, 65, 67, 74, 90, 91, 93, 98, 101, 102, 110, 116, 120, 125, 134, 142, 147, 148, 151, 169, 176, 176, 194, 199, 207, 212, 217, 224, 246, 271, 274, 281, 308, 310, 312, 330, 330, 340, 354, 357, 367, 418, 439, 441, 442, 467, 481, 483, 491, 520, 531, 535, 552, 576, 587, 602, 609, 644, 646, 657, 672, 914, 918, 924, 938, 956, 958, 961, 964, 966, 970, 984, 985, 1004, 1040, 1060, 1081], "highest_polar_longitudinal_frequency_cm-1": 1100}, "measured": ["Measured on BaGa2Si2O8 (phase not stated): static permittivity 7.6 (ceramic, microwave frequency).", "Measured on BaGa2Si2O8 (phase not stated): static permittivity 7.6 (ceramic, at microwave frequency)."], "ground_state": {"method": "r²SCAN", "program": "dft", "energy_above_hull_meV_per_atom": 10, "magnetic_order": "none"}, "notes_on_the_results": {"notes": ["Of the 5.23 that the ions add to the mean permittivity, 1.11 comes from the vibration at 62 cm⁻¹ (kinetic energy 55% Ba, 26% O and 13% Ga) and 0.57 from that at 99 cm⁻¹ (57% Ba, 26% O and 12% Ga). The lowest vibration that adds 0.1 or more is at 50 cm⁻¹ (58% Ba, 22% O and 15% Ga), and adds 0.19. The polar vibrations' mean frequency, weighted by what each adds and taken over inverse squares, is 99 cm⁻¹.", "The lowest optical vibration's kinetic energy is 76% Ba and 16% O, and the highest one's 68% O and 32% Si.", "The structure's symmetry forbids piezoelectricity.", "The remaining notes are on the crystal's structure and ground state.", "The crystal lies 10 meV per atom above another structure of this formula, one built by analogy with a form of BaAl₂Si₂O₈, in space group P2_1/c."]}, "run_times": {"this_property": ["r²SCAN DFPT Γ-point phonons, permittivity and Born charges with their ground state (52 atoms, 18 k-points, further k-points of its own for the field's response): 5.2 min on 16 vCPUs (Intel Xeon)."]}}